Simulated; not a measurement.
{"formula": "B2O3", "space_group": "P3_121", "property": "electronic permittivity and Born charges", "method": {"name": "HSE06 perturbation theory, with the ions held, on the structure from r²SCAN", "program": "dft", "known_error": "In our tests of HSE06 on 19 crystals without moments, the electronic permittivity was typically 2% from the measured one, and at worst 35% too low."}, "notes": ["The indices and the reflectance, at normal incidence, hold well below the gap and above the vibrations, and the polarisability is by Clausius and Mossotti's relation. A single permittivity is a mean over directions, and the single index and the reflectance follow from the mean electronic permittivity. The principal indices are listed lowest first, and the birefringence is their spread.", "Tensors have x along a and y in the plane of a and b, and a Born tensor is that of the atom at its site's listed position, with a row for each direction of the field. An element's sites are numbered in the structure's order.", "The structure's stability wasn't tested in HSE06.", "The remaining notes are on the crystal's structure and ground state.", "The gap in r²SCAN is typically 20 to 30% too narrow, by our tests."], "structure": {"cell": {"a": 4.346, "c": 8.398}, "sites": [["B", "6c", 0.1682, 0.3977, 0.8914], ["O", "3a", 0.8398, 0, "1/3"], ["O", "6c", 0.1431, 0.5454, 0.462]], "relaxed_in": "r²SCAN", "starting_structure": "a measured one from the Crystallography Open Database"}, "values": {"electronic_permittivity": 2.64, "refractive_index": 1.62, "principal_refractive_indices": [1.61, 1.63, 1.63], "birefringence": 0.019, "reflectance_below_the_gap": 0.056, "electronic_polarisability_Å3_per_formula_unit": 3.86, "electronic_permittivity_tensor": [[2.66, 0, 0], [0, 2.66, 0], [0, 0, 2.59]], "born_charges_e": [{"site": "B", "mean": 2.47, "tensor": [[3.18, 0.09, -0.08], [-0.15, 1.92, -0.44], [0.32, -0.84, 2.3]]}, {"site": "O1", "mean": -1.63, "tensor": [[-1.19, 0, 0], [0, -1.8, -0.68], [0, -1.07, -1.92]]}, {"site": "O2", "mean": -1.65, "tensor": [[-1.1, -0.53, 0.03], [-0.45, -2.51, -0.56], [0.14, -0.7, -1.34]]}]}, "measured": ["Measured: refractive index 1.648 (hexagonal, at 589 nm, only one index listed).", "Measured: refractive index 1.648 (hexagonal, at 589 nm).", "Measured: size of the birefringence 0.033 (hexagonal)."], "ground_state": {"method": "r²SCAN", "program": "dft", "energy_above_hull_meV_per_atom": 0, "magnetic_order": "none"}, "run_times": {"this_property": ["HSE06 single point (15 atoms, 36 k-points): 9 s on 16 vCPUs (AMD EPYC).", "HSE06 DFPT permittivity and Born charges with their ground state (15 atoms, 36 k-points, 96-point k-mesh for the field's response in a reduced basis, 3×3×3 k-mesh for the exact exchange in that response): 16 min on 32 vCPUs (AMD EPYC).", "Together these used 8.8 vCPU-hours."]}}